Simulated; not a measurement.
{"formula": "Sr2Rh2ZnIn", "space_group": "Ibam", "property": "orbital make-up of the electronic states", "method": {"name": "r²SCAN, with Löwdin's projections of the states", "program": "our DFT code", "known_error": "In our tests on 61 crystals, our DFT code and VASP agreed within 0.05 eV on a centre and 1 point on a share nine times in ten, but another choice of orbitals often changes a share by 10 to 60% of itself, and typically moves a centre by 0.1 eV, or by 0.3 for an early metal's d and 0.7 for a metal's p."}, "notes": ["Our DFT code projects the states on free atoms' orbitals, made orthogonal by Löwdin's method, and our own script averages over energy, so counts and shares are approximate.", "A shell's centre is the mean energy of the middle 80% of its filled states, over all its element's atoms, and its marks are the means around their 10% and 90% points. Its count includes its share of the bonds, so a formally empty shell has one too.", "In our tests against measurement (in arXiv:1505.05245 and arXiv:2007.11150), r²SCAN put the d states of Zn and Cd 1.6 to 3.2 eV too high.", "Energies are from the Fermi level, and states are counted down to −12 eV, or −17 for Zn 3d, In 5s and In 5p. A shell may have gaps between its marks, so its centre is a mean and needn't be a level. Weight in a distant band can pull a mark far out, and the centre too.", "Densities of states are of both spins, and are converged to about 5%, except beside narrow peaks and in dips. Those at the Fermi level are averaged over about 0.1 eV, so beside a steep edge they take in its tail.", "The rest of the states lies in shells that aren't named, such as most elements' outer s, or in no orbital, as between the atoms. Most metals' empty p shells aren't projected on, so their neighbours' counts and shares take in part of that weight.", "The empty d shell of Sr is projected on for the shares, and not for the counts.", "The d shell of Sr is wide enough to take in part of the neighbours' states, so its weight at the Fermi level can be too high.", "These states are calculated without spin–orbit coupling, which would split In 5p."], "structure": {"cell": {"a": 6.278, "b": 14.465, "c": 6.287}, "sites": [["Sr", "8j", 0.2425, 0.1714, 0], ["Rh", "8j", 0.2324, 0.9021, 0], ["Zn", "4a", 0, 0, 0.25], ["In", "4b", 0.5, 0, 0.25]], "relaxed_in": "r²SCAN", "starting_structure": "a calculated one from the Alexandria database"}, "values": {"filled_shells": {"Rh 4d": {"electrons_per_atom": 8.9, "centre_eV": -1.79, "lower_mark_eV": -3.0, "upper_mark_eV": -1.1}, "Zn 3d": {"electrons_per_atom": 10.0, "centre_eV": -7.04, "lower_mark_eV": -7.2, "upper_mark_eV": -6.9}, "In 5s": {"electrons_per_atom": 1.3, "centre_eV": -5.87, "lower_mark_eV": -7.8, "upper_mark_eV": -1.7}, "In 5p": {"electrons_per_atom": 2.2, "centre_eV": -3.02, "lower_mark_eV": -6.0, "upper_mark_eV": -0.8}}, "states_at_the_fermi_level_per_eV_per_atom": 0.39, "mean_states_per_eV_per_atom_in_ranges_from_the_fermi_level": {"−1.5 to 0 eV": 0.99, "−0.3 to 0 eV": 0.29, "0 to 0.3 eV": 0.54, "0 to 1.5 eV": 0.58}, "shares_at_the_fermi_level_percent": {"Rh 4d": 28, "Sr 4d": 26, "In 5p": 14, "In 5s": 3, "the rest": 29}, "states_at_the_fermi_level_per_eV_per_atom_of_its_element": {"Sr 4d": 0.3, "Rh 4d": 0.32, "Zn 3d": 0.008, "In 5s": 0.07, "In 5p": 0.32}}, "ground_state": {"method": "r²SCAN", "program": "our DFT code", "energy_above_hull_meV_per_atom": 89, "magnetic_order": "none"}, "notes_on_the_results": {"notes": ["Within 1.5 eV of the Fermi level the density of states, per eV and atom and averaged over about 0.1 eV, is highest (3.91) at −1.45 eV. It stays above half of that from −1.78 to −1.27 eV. Within 1.5 eV of the Fermi level it is lowest (0.27) at −0.20 eV."]}, "run_times": {"this_property": ["Our DFT code, r²SCAN single point with density of states, 2 runs (12 atoms, 6×6×6 k-mesh, 12×12×12 k-mesh for the density of states): 34 to 35 s each on 16 vCPUs (AMD EPYC).", "Of these, the runs added for the analysis of the shells used 9.1 vCPU-minutes.", "Of these, the runs added for the analysis of the Fermi level used 9.3 vCPU-minutes."]}}